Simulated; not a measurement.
{"formula": "RuAs2", "space_group": "Pnnm", "property": "band gap under pressure", "method": {"name": "r²SCAN, from cells of slightly less and more volume with the shape and atoms relaxed, at 0 K", "program": "dft", "known_error": "In our tests of r²SCAN on nine mostly stiff crystals without moments, the gap's dE/d ln V was on average 1.0 eV from the measured one and its dE/dP 7 meV per GPa, though a soft crystal's error per GPa can be many times that."}, "caution": "Some of these results are doubtful; see the notes after them.", "structure": {"cell": {"a": 5.435, "b": 6.202, "c": 3.001}, "sites": [["Ru", "2a", 0, 0, 0], ["As", "4g", 0.1708, 0.3667, 0]], "relaxed_in": "r²SCAN", "starting_structure": "a measured one from the Crystallography Open Database"}, "values": {"gap_slope_with_pressure_meV_per_GPa": 0.0, "gap_slope_with_log_volume_eV": -0.01, "least_direct_gap_slope_with_log_volume_eV": -1.32, "hydrostatic_bulk_modulus_GPa": 161}, "ground_state": {"method": "r²SCAN", "program": "dft", "energy_above_hull_meV_per_atom": 0, "band_gap_eV": 0.57, "magnetic_order": "none"}, "notes_on_the_results": {"notes": ["With 2% less and more volume (steps of 0.02 in ln V), and the shape and atoms relaxed, the pressure changes by +3.36 and −3.06 GPa, which is a bulk modulus of 161 GPa. Each 1% of volume changes a by 0.24%, b by 0.30% and c by 0.46%.", "The r²SCAN gap changes by −1 meV when squeezed and by −1 meV when stretched, so dE/d ln V is −0.01 eV and dE/dP is 0.0 meV per GPa. The two sides differ, so that slope is rough.", "The least direct gap changes by +26 meV when squeezed and by −26 meV when stretched, so its dE/d ln V is −1.32 eV and its dE/dP is 8.2 meV per GPa.", "A slope of under 1 eV in the volume is within the method's error, so even its sign is unsure.", "The remaining notes are on the crystal's structure and ground state.", "At its size, the gap in r²SCAN is typically 20 to 40% too narrow, by our tests, and can be under half the real one."]}, "run_times": {"this_property": ["r²SCAN relaxation in a fixed cell, 6 runs (6 atoms, 360 k-points): from 10 s (1 step) to 19 s (3 steps) on 4 vCPUs (AMD EPYC), summing to 91 s.", "r²SCAN single point with band energies, 3 runs (6 atoms, 224 k-points): from 7 s (bands at 74 k-points) to 11 s (bands at 72 k-points) on 4 vCPUs (AMD EPYC), summing to 25 s.", "Together these used 7.7 vCPU-minutes."]}}